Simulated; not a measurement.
{"formula": "TiO2", "space_group": "I4_1/amd", "property": "relaxed structure and ground state", "method": {"name": "BEEF-vdW", "program": "VASP 6.6.1", "in_general": "The crystal is relaxed with density functional theory in VASP, a plane-wave PAW code, using BEEF-vdW, a nonlocal van der Waals functional that was trained on molecules, solids and surfaces, with spin. DFT starts from a learned potential's guess (PET-MAD or PET-OMat) where that lies near the starting structure, and from the starting structure too where the guess goes far. A few collinear magnetic orders are tried wherever a moment survives, and the relaxation keeps the starting symmetry unless such an order lowers it. All this is at 0 K, for perfectly ordered crystals, without zero-point energy, spin–orbit coupling or a Hubbard U. VASP gives the energies, forces and stresses, and our own optimiser moves the atoms and the cell, with the stress corrected for the finite cutoff."}, "values": {"volume_Å3_per_atom": 11.76, "density_g_per_cm3": 3.76, "formation_energy_eV_per_atom": -3.045, "band_gap_eV": 2.11, "least_direct_gap_eV": 2.42, "magnetic_order": "none"}, "structure": {"origin_choice": 2, "cell": {"a": 3.811, "c": 9.716}, "sites": [["Ti", "4a", 0, 0.75, 0.125], ["O", "8e", 0, 0.25, 0.0816]], "relaxed_in": "BEEF-vdW", "starting_structure": "a measured one from the Crystallography Open Database", "before_relaxation": {"space_group": "I4_1/amd", "origin_choice": 2, "cell": {"a": 3.785, "c": 9.52}, "sites": [["Ti", "4a", 0, 0.75, 0.125], ["O", "8e", 0, 0.25, 0.0852]]}}, "measured": ["Measured at 298 K: a = 3.785 Å and c = 9.520 Å (Rezaee et al., CrystEngComm, 2011; COD 7206075). The relaxed volume is 3.5% larger. In the measured cell, the relaxed fractional coordinates put every atom within 0.04 Å of its measured place."], "notes_on_the_results": {"notes": ["Relaxed TiO₂: space group I4_1/amd, 6 atoms in the primitive cell, 11.76 Å³ per atom, 3.76 g/cm³", "Neighbours: Ti has 6 O (4 at 1.95 and 2 at 2.01 Å). O has 3 Ti (2 at 1.95 and 1 at 2.01 Å). The shortest Ti–Ti distance is 3.09 Å.", "Formation energy: −3.045 eV per atom, from hcp Ti (space group P6_3/mmc) and O₂ molecules.", "Magnetism: no moments survive from a start with parallel spins.", "Band gap (BEEF-vdW): 2.11 eV, indirect, from a point near k = (0.43, 0.43, 0) to Γ. The least direct gap is 2.42 eV, at a point near k = (0, 0, 0.56). Here k is in the reciprocal axes of the conventional cell."]}, "run_times": {"this_calculation": ["VASP, BEEF-vdW single point, 2 runs (6 atoms): 31 s (75 k-points, spin-polarised, light settings) and 39 s (256 k-points) on 16 vCPUs (AMD EPYC).", "The learned potential PET-OMat, finite-difference Hessian to precondition DFT's relaxation (6 atoms): 9 s on 4 vCPUs (Intel Xeon).", "VASP, BEEF-vdW relaxation (6 atoms, 75 k-points, 3 steps): 54 s on 16 vCPUs (AMD EPYC).", "VASP, BEEF-vdW single point with band energies (6 atoms, 147 k-points, bands at 116 k-points): 58 s on 16 vCPUs (AMD EPYC).", "Together these used 49 vCPU-minutes."]}}